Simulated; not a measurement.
{"formula": "La2Ir4GaSb3", "space_group": "P-4m2", "property": "Mössbauer parameters", "of": {"nucleus": "121Sb"}, "method": {"name": "r²SCAN", "program": "dft", "known_error": "In our tests its isomer shifts missed 16 measured ones by 0.5 mm/s on average, and its quadrupole couplings missed 83 measured ones of various elements, three of them Sb's, by 10% in the median."}, "notes": ["The parameters are for atoms at rest. Velocities are for the γ ray of 37.13 keV. The coupling is eQVzz, for the ground level's tabulated quadrupole moment Q of −543 mb (Stone, IAEA, INDC(NDS)-0833, 2021). A site's number counts its element's sites in the structure's order.", "The isomer shift is against InSb, from the density at the nucleus by a straight line that is fitted to the measured shifts of 16 sites. In our tests that line put InSb itself at +0.47 mm/s, and not at zero. How well it ranks similar crystals hasn't been tested.", "Spin–orbit coupling is left out, which can move the gradients at and beside Ir and Sb. In our tests it moved some heavy elements' by next to nothing, and Bi's in Bi₂Se₃ by over half."], "values": {"sites": {"Sb1": {"isomer_shift_mm_per_s": 2.59, "quadrupole_coupling_mm_per_s": 2.7, "Vzz_1e21_V_per_m2": -6.17, "asymmetry": 0, "Vzz_axis": "along c"}, "Sb2": {"isomer_shift_mm_per_s": 2.63, "quadrupole_coupling_mm_per_s": 2.46, "Vzz_1e21_V_per_m2": -5.61, "asymmetry": 0.05, "Vzz_axis": "along c (towards a neighbouring Ir)"}}, "mean_isomer_shift_mm_per_s": 2.62}, "structure": {"cell": {"a": 4.401, "c": 10.837}, "sites": [["La", "2g", 0, 0.5, 0.2588], ["Ir", "1a", 0, 0, 0], ["Ir", "1b", 0.5, 0.5, 0], ["Ir", "2g", 0, 0.5, 0.626], ["Ga", "1c", 0.5, 0.5, 0.5], ["Sb", "1d", 0, 0, 0.5], ["Sb", "2g", 0, 0.5, 0.8633]], "relaxed_in": "r²SCAN", "starting_structure": "a calculated one from the Alexandria database"}, "ground_state": {"method": "r²SCAN", "program": "dft", "energy_above_hull_meV_per_atom": 21, "magnetic_order": "none"}, "notes_on_the_results": {"notes": ["By Löwdin's projections, Sb1's valence shell holds 1.42 s and 3.30 p electrons, of which the p orbital along the axis of Vzz holds 1.17 electrons, and the two across it 1.07 each on average; Sb2's valence shell holds 1.50 s and 3.40 p electrons, of which the p orbital along the axis of Vzz holds 1.13 electrons, and the two across it 1.14 each on average. These counts move charge from anions to cations, so they compare only between sites with like neighbours, and to about 0.03 electron. In our tests an imbalance of under 0.2 electron followed the gradient poorly. In a few test crystals an s electron was worth about −19 mm/s of shift, and a p electron +1."]}, "run_times": {"this_property": ["r²SCAN single point with electric field gradients (10 atoms, 1,960 k-points): 36 s on 16 vCPUs (AMD EPYC).", "r²SCAN single point with electric field gradients (10 atoms, 864 k-points): 68 s on 4 vCPUs (AMD EPYC).", "r²SCAN single point (10 atoms, 432 k-points): 52 s on 4 vCPUs (AMD EPYC).", "Together these used 18 vCPU-minutes."]}}